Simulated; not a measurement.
{"formula": "Ca4In3Al", "space_group": "P4/mmm", "property": "plasma frequency and Fermi velocity", "method": {"name": "r²SCAN", "program": "The DFT code and BoltzTraP2 26.3.1", "known_error": "In our tests on 28 metals, its plasma frequencies missed the measured ones by 13% in the median and were mostly too high, most of all in the magnets Fe and FeSn, at 1.7 and 2.6 times the measured."}, "notes": ["BoltzTraP2 interpolated the bands from 1539 irreducible k-points. The sums over the Fermi surface are at 300 K, without spin–orbit coupling. The plasma frequency is Drude's, unscreened. All electrons are taken to have one mean free path λ, which isn't calculated. Correlations that make electrons heavier are left out."], "structure": {"cell": {"a": 3.815, "c": 15.193}, "sites": [["Ca", "2g", 0, 0, 0.1267], ["Ca", "2g", 0, 0, 0.381], ["In", "1c", 0.5, 0.5, 0], ["In", "2h", 0.5, 0.5, 0.2547], ["Al", "1d", 0.5, 0.5, 0.5]], "relaxed_in": "r²SCAN", "starting_structure": "a calculated one from the Alexandria database"}, "values": {"plasma_frequency_eV": 5.76, "rms_fermi_velocity_1e5_m_per_s": 9.1, "resistivity_times_mean_free_path_1e-16_ohm_m2": 13.9, "lowest_plasma_frequency_eV": 5.42, "highest_plasma_frequency_eV": 5.93, "resistivity_times_mean_free_path_along_best_axis_1e-16_ohm_m2": 13.1, "resistivity_times_mean_free_path_along_worst_axis_1e-16_ohm_m2": 15.8}, "ground_state": {"method": "r²SCAN", "program": "dft", "energy_above_hull_meV_per_atom": 38, "magnetic_order": "none"}, "notes_on_the_results": {"notes": ["The plasma frequency is 5.93 eV in the ab plane and 5.42 along c, with a root mean square of 5.76. On their own k-mesh, these sums have 0.42 states per eV and atom at the Fermi level.", "The resistivity times λ is 13.1 × 10⁻¹⁶ Ω m² in the ab plane and 15.8 along c, with a harmonic mean of 13.9."]}, "run_times": {"this_property": ["r²SCAN single point with band energies, 2 runs (8 atoms, 200 k-points): 16 s (bands at 45 k-points) and 21 s (bands at 98 k-points) on 4 vCPUs (AMD EPYC).", "r²SCAN single point with band energies, 7 runs (8 atoms, 200 k-points): from 12 s (bands at 320 k-points) to 26 s (bands at 1,539 k-points) on 16 vCPUs (AMD EPYC), summing to 2.0 min.", "BoltzTraP2, band interpolation and Boltzmann transport, 5 runs (8 atoms, 8 bands): from 13 s (598 irreducible k-points) to 27 s (1,539 irreducible k-points) on 4 vCPUs (Intel Xeon), summing to 88 s.", "Together these used 41 vCPU-minutes."]}}